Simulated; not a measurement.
{"formula": "SrSi7N10", "space_group": "Pc", "property": "point defect", "of": {"defect": "N on Si's site", "site": ["Si", "2a", 0.6548, 0.3805, 0.2811]}, "method": {"name": "r²SCAN supercell at one k-point, searched from several starting structures in PBEsol, corrected for its size, and set against HSE06's band edges", "program": "VASP 6.6.1, with our DFT code for the band edges and the permittivity, and pydefect 0.10.1 for the correction"}, "notes": ["N₂ is taken as no richer than at 1000 K and 1 bar, and all else is at 0 K.", "The remaining notes are on the crystal's structure and ground state.", "The gap in r²SCAN is typically 20 to 30% too narrow, by our tests."], "caution": "Some of these results are doubtful; see the notes after them.", "values": {"host_band_gap_eV": 5.32, "stable_charges": [1, 0, -1, -2, -3], "further_charges_may_be_stable": true, "transition_levels": [{"charges": "+1/0", "above_valence_band_eV": 1.32, "below_conduction_band_eV": 4.0}, {"charges": "0/-1", "above_valence_band_eV": 2.63, "below_conduction_band_eV": 2.69}, {"charges": "-1/-2", "above_valence_band_eV": 3.17, "below_conduction_band_eV": 2.16}, {"charges": "-2/-3", "above_valence_band_eV": 3.76, "below_conduction_band_eV": 1.56}], "formation_energy_with_fermi_level_at_valence_band_top_eV": {"+1": 7.38, "0": 8.7, "-1": 11.33, "-2": 14.5, "-3": 18.26}, "formation_energy_with_fermi_level_in_mid_gap_eV": 8.67, "growth_for_these_energies": {"favours_the_defect": "most", "chemical_potentials_from_elements_at_0_K_eV": {"N": -1.03, "Si": -1.62}, "in_equilibrium_with": ["the phases into which the crystal would decompose, in its place", "N₂ gas at 1000 K and 1 bar", "solid Si₃N₄ from the Materials Project"]}, "opposite_growth": {"chemical_potentials_from_elements_at_0_K_eV": {"N": -2.15, "Si": -0.12}, "in_equilibrium_with": ["the phases into which the crystal would decompose, in its place", "solid Si₃N₄ from the Materials Project", "solid Sr₂Si₅N₈ from the Materials Project", "solid SrSi₆N₈ from the Materials Project"], "adds_to_formation_energy_eV": 2.62}, "unpaired_electrons": {"+1": 0, "0": 1, "-1": 0, "-2": 1, "-3": 0}, "capture_of_a_carrier": {"charge_before": 0, "captures": "electron", "zero_phonon_line_eV": 2.69, "relaxation_energy_eV": 0.9, "mean_phonon_energy_meV": 81, "huang_rhys_factor": 11.1, "classical_barrier_to_nonradiative_capture_eV": 0.88, "emission_peak_if_radiative_eV": 1.79, "emission_width_at_300_K_eV": 0.66}}, "structure": {"cell": {"a": 6.835, "b": 6.729, "c": 9.61, "beta": 106.11}, "sites": [["Sr", "2a", 0.005, 0.0507, 0.0054], ["Si", "2a", 0.1015, 0.3761, 0.3556], ["Si", "2a", 0.2852, 0.3654, 0.6721], ["Si", "2a", 0.4121, 0.0258, 0.3372], ["Si", "2a", 0.467, 0.3708, 0.9773], ["Si", "2a", 0.5972, 0.0267, 0.649], ["Si", "2a", 0.6548, 0.3805, 0.2811], ["Si", "2a", 0.8419, 0.395, 0.5913], ["N", "2a", 0.0635, 0.3821, 0.532], ["N", "2a", 0.2037, 0.156, 0.3335], ["N", "2a", 0.2471, 0.416, 0.8405], ["N", "2a", 0.3827, 0.1317, 0.6879], ["N", "2a", 0.4524, 0.4619, 0.1411], ["N", "2a", 0.5043, 0.1175, 0.9931], ["N", "2a", 0.6319, 0.1298, 0.3006], ["N", "2a", 0.6644, 0.4986, 0.4406], ["N", "2a", 0.7952, 0.1659, 0.6437], ["N", "2a", 0.872, 0.422, 0.2263]], "relaxed_in": "r²SCAN", "starting_structure": "a calculated one from the Materials Project"}, "ground_state": {"method": "r²SCAN", "program": "our DFT code", "energy_above_hull_meV_per_atom": 16, "magnetic_order": "none"}, "notes_on_the_results": {"notes": ["Charges from +1 to −3 were calculated, in a supercell of 72 atoms whose images lie 9.6 Å apart. There, at one mean-value k-point, away from Γ, VASP relaxed 22 defect structures with PBEsol, and then, with r²SCAN, the best at each charge that the defect held. A relaxation stops, often at its first step in the second functional, once it is predicted to gain under 4 meV more in the first or 8 meV in the second, and that gain is counted. One that runs out of steps may have up to 50 meV left. The size correction (after Kumagai and Oba) uses a static permittivity of 9 to 25 by axis. Of three sites it is on the one that is lowest at a charge of +1, by 0.29 and 0.48 eV in PBEsol. Its other charges were started only there, and on another site its levels may differ. Of the seven sites that Si has, only three were calculated.", "Aligned by the mean electrostatic potential, HSE06's valence-band top lies 0.64 eV below r²SCAN's, and its conduction-band bottom 0.11 eV above r²SCAN's, whose gap is 4.57 eV with the supercell's settings. Unless it is said below, a deep level stays put while those edges move, so its depth changes by that edge's shift.", "At a charge of +1, it has 4 N at 1.49 to 1.53 Å, where Si had 4 N at 1.72 Å. At a charge of 0, with one unpaired electron and 58% of the atoms' spin on one N, it has 3 N at 1.38 to 1.42 Å, where Si had 4 N at 1.72 Å (of which 1 N is now 2.54 Å away), and lies 0.5 Å off the site. At a charge of −1, it has 3 N at 1.42 to 1.52 Å, where Si had 4 N at 1.72 Å (of which 1 N is now 2.60 Å away), and lies 0.3 Å off the site, and one N atom has moved 0.7 Å away from the defect's site. At a charge of −2, with one unpaired electron and 78% of the atoms' spin on two N, it has 2 N at 1.36 to 1.44 Å, where Si had 4 N at 1.72 Å (of which 2 N are now 2.63 to 3.39 Å away), and lies 1.4 Å off the site. At a charge of −3, it has 2 N at 1.45 Å and 1 Si at 1.71 Å, where Si had 4 N at 1.72 Å (of which 2 N are now 2.80 to 3.56 Å away), and lies 1.6 Å off the site.", "These energies put the crystal 16 meV per atom above its competing phases of other formulas, which is within the functional's error, so it is taken as level with them, which narrows the chemical potentials' range or fixes them.", "At a charge of 0 the defect can capture an electron from the conduction-band bottom, which frees 2.69 eV. The atoms then move, by 2.0 amu^½ Å in mass-weighted distance, and give 0.90 eV to phonons, so the emission peaks at 1.79 eV. Of that relaxation, 0.31 eV is the correction for the cell's size, mostly for the ions' polarisation beyond it. The motion and its forces are only those within the cell. By the forces that set off that motion, the phonons' mean energy is 81 meV, and so the Huang–Rhys factor is 11. That makes the band 0.64 eV wide at half its height in the cold, and 0.66 eV at 300 K. The two states' parabolas cross 0.88 eV up, which is the classical barrier to capture without light. Any error in HSE06's gap passes into these energies. Stiff modes rule the phonons' mean energy, so the Huang–Rhys factor is a lower bound. The electron is taken from its band's edge, though by this method it first traps itself in this crystal, by perhaps 0.70 eV, which would lower the zero-phonon line by as much. In our tests in GaN, this method's emission peaks were 0.15 to 0.9 eV too low.", "A separate search, for the crystal's doping limits, found this defect lower, with a formation energy at the valence-band top of 10.33 eV at a charge of −1, 13.55 eV at −2, 16.35 eV at −3, 19.71 eV at −4, 24.58 eV at −5 and 36.34 eV at −7, though perhaps on another site. So a stable charge or a level may be missing or wrong here.", "The size correction reaches 2.1 eV, so the energy at a charge of −3 is less sure. Only the nearest neighbours are listed, so longer bonds may be left out. HSE06 often makes so wide a gap too narrow, by a few tenths of an eV or, in the widest, by over 2 eV, so levels may lie further from one edge or both than is given, and one just inside the true gap may be missed. The edges' error also passes into the formation energies of charged states, and of those with a shallow or localised carrier."], "on_the_method": {"known_error": "This sort of defect wasn't checked systematically, but donors' levels deeper than 0.1 eV were 0.4 eV from measured ones on average, and anion vacancies' 0.6 eV; formation energies were 0.5 eV off for Schottky and Frenkel pairs, nearly all in halides, and a like calculation of neutral oxygen vacancies was 0.8 eV off."}}, "run_times": {"this_property": ["Our DFT code, r²SCAN single point (36 atoms, 24 k-points): 22 s on 4 vCPUs (AMD EPYC).", "Our DFT code, HSE06 single point with band energies (36 atoms, 12 k-points, bands at 1 k-point): 1.8 min on 16 vCPUs (AMD EPYC).", "Our DFT code, r²SCAN single point with band energies (36 atoms, 48 k-points, bands at 4 k-points): 13 s on 16 vCPUs (AMD EPYC).", "Our DFT code, r²SCAN DFPT Γ-point phonons, permittivity and Born charges with their ground state (36 atoms, 24 k-points, further k-points of its own for the field's response): 1.7 min on 16 vCPUs (AMD EPYC).", "pydefect, finite-size charge corrections, 25 runs: 2 to 3 s each on 4 vCPUs (AMD EPYC), summing to 63 s.", "Its runs, timed or not, include those on the perfect crystal, and any on an element, but not those behind its hull of competing phases."]}}